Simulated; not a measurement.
{"formula": "CsGeI3", "space_group": "R3m", "property": "dielectric response", "method": {"name": "r²SCAN perturbation theory for the field, and r²SCAN+rVV10 finite displacements for the vibrations, at 0 K", "program": "dft", "known_error": "In our tests against measurements, in r²SCAN, electronic permittivities of main-group and closed-shell compounds were typically 4% too high (65 crystals), and static ones under 20 were 4% off (85, mostly measured at room temperature)."}, "notes": ["In our tests on crystals that have gaps under 1.5 eV and no Pb or Bi, the electronic permittivity was up to 40% off.", "The indices and the reflectance, at normal incidence, hold well below the gap and above the vibrations, and the polarisability is by Clausius and Mossotti's relation. A single permittivity is a mean over directions, and the single index and the reflectance follow from the mean electronic permittivity. The principal indices are listed lowest first, and the birefringence is their spread.", "Tensors have x along a and y in the plane of a and b, and a Born tensor is that of the atom at its site's listed position, with a row for each direction of the field.", "The listed frequencies are harmonic, at Γ and transverse, with each degenerate set given once. Stability away from Γ wasn't calculated.", "The static permittivity is for a cell that keeps its shape, so it leaves out any part from a piezoelectric strain.", "The values leave out spin–orbit coupling."], "caution": "Some of these results are doubtful; see the notes after them.", "structure": {"cell": {"a": 8.323, "c": 10.508}, "sites": [["Cs", "3a", 0, 0, 0], ["Ge", "3a", 0, 0, 0.4681], ["I", "9b", 0.1657, 0.8343, 0.3367]], "relaxed_in": "r²SCAN+rVV10", "starting_structure": "a measured one from the Crystallography Open Database"}, "values": {"static_permittivity": 17.0, "electronic_permittivity": 6.81, "ionic_permittivity": 10.2, "refractive_index": 2.61, "principal_refractive_indices": [2.596, 2.617, 2.617], "birefringence": 0.021, "reflectance_below_the_gap": 0.199, "electronic_polarisability_Å3_per_formula_unit": 33.1, "static_permittivity_tensor": [[18.3, 0, 0], [0, 18.3, 0], [0, 0, 14.5]], "electronic_permittivity_tensor": [[6.85, 0, 0], [0, 6.85, 0], [0, 0, 6.74]], "born_charges_e": [{"site": "Cs", "mean": 1.34, "tensor": [[1.35, 0, 0], [0, 1.35, 0], [0, 0, 1.32]]}, {"site": "Ge", "mean": 4.2, "tensor": [[4.5, 0, 0], [0, 4.5, 0], [0, 0, 3.6]]}, {"site": "I", "mean": -1.85, "tensor": [[-2.59, 1.11, 1.4], [1.11, -1.31, -0.81], [1.42, -0.82, -1.64]]}], "infrared_active_frequencies_cm-1": [32, 38, 44, 63, 71, 111, 134], "permittivity_that_each_adds": [1.24, 1.58, 0.0, 0.69, 0.02, 5.34, 1.3], "other_optical_frequencies_cm-1": [40], "highest_polar_longitudinal_frequency_cm-1": 169}, "ground_state": {"method": "r²SCAN+rVV10", "program": "dft", "energy_above_hull_meV_per_atom": 0, "magnetic_order": "none"}, "notes_on_the_results": {"notes": ["The least direct gap is only 0.83 eV in r²SCAN+rVV10, whose gaps are usually too narrow, so the electronic permittivity and the figures that grow with it may be too large. In our tests r²SCAN's ε∞ was 7% above measurement in GaAs, but 29% in Cu₂O, whose band edge has d states.", "Of the 10.2 that the ions add to the mean permittivity, 5.34 comes from the vibration at 111 cm⁻¹ (kinetic energy 59% Ge and 41% I), 1.58 from that at 38 cm⁻¹ (71% Cs and 22% I) and 1.30 from that at 134 cm⁻¹ (62% Ge and 38% I). The lowest vibration that adds 0.1 or more is at 32 cm⁻¹ (77% Cs and 18% I), and adds 1.24. The polar vibrations' mean frequency, weighted by what each adds and taken over inverse squares, is 58 cm⁻¹.", "The lowest optical vibration's kinetic energy is 77% Cs and 18% I, and the highest one's 62% Ge and 38% I.", "The remaining notes are on the crystal's structure and ground state.", "At its size, the gap in r²SCAN+rVV10 is typically 20 to 40% too narrow, by our tests, and can be under half the real one."]}, "run_times": {"this_property": ["r²SCAN+rVV10 finite-difference Γ-point phonons with their ground state (5 atoms, 108 k-points): 28 s on 16 vCPUs (AMD EPYC).", "r²SCAN DFPT permittivity and Born charges with their ground state (5 atoms, 108 k-points, 256-point k-mesh for the density and further k-points of its own for the field's response): 2.4 min on 4 vCPUs (AMD EPYC).", "Together these used 17 vCPU-minutes."]}}